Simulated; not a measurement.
{"formula": "As2Te2S", "space_group": "P-1", "property": "Seebeck coefficient against doping and temperature", "of": {"carriers": "electrons"}, "method": {"name": "Boltzmann equation at a constant relaxation time, on HSE06's bands with spin–orbit coupling, as our own script fitted them to its levels and r²SCAN's", "program": "The DFT code and BoltzTraP2 26.3.1", "known_error": "In our tests on 16 doped crystals with gaps under 1 eV in r²SCAN, it missed 66 measured coefficients by 20 μV/K in the median, and nine in ten by under 70."}, "notes": ["BoltzTraP2 interpolated the bands from 506 k-points that symmetry leaves distinct, and misses further points near the edges by about 1 meV.", "Each mass is that of one parabolic band with as many electrons and the same conductivity or Seebeck coefficient. Those are of the electrons alone, and count the undoped crystal's own among them.", "While one sign of carrier conducts, the coefficient depends on how the relaxation time changes with energy, and not on its length. The second set of values has scattering in proportion to the density of states, which in doped crystals missed measurements by more, nearly always falling short, and sometimes had the wrong sign.", "Doping only moves the Fermi level in the static crystal's bands, which is crude at 10²¹ per cm³. Phonon drag and polarons are left out, and whether the crystal can be so doped or so heated isn't calculated."], "caution": "Some of these results are doubtful; see the notes after them.", "values": {"net_doping_per_cm3": [1e+18, 1e+19, 1e+20, 1e+21], "seebeck_coefficient_microvolt_per_K": {"300 K": [-471, -279, -125, -22], "600 K": [-582, -388, -205, -43], "900 K": [-397, -430, -246, -61]}, "seebeck_coefficient_with_scattering_by_density_of_states_microvolt_per_K": {"300 K": [-396, -206, -60, -44], "600 K": [-506, -312, -143, -62], "900 K": [-390, -381, -207, -70]}, "seebeck_coefficient_by_axis_microvolt_per_K": {"best conducting": {"300 K": [-477, -285, -131, -24], "600 K": [-591, -396, -212, -45], "900 K": [-479, -440, -252, -62]}, "second": {"300 K": [-450, -256, -96, -6], "600 K": [-530, -344, -158, -21], "900 K": [36, -354, -198, -44]}, "third": {"300 K": [-452, -260, -106, 7], "600 K": [-543, -353, -167, -5], "900 K": [-240, -376, -203, -34]}}, "conductivity_over_relaxation_time_1e18_per_ohm_m_s": {"300 K": [0.09, 0.89, 8.3, 62], "600 K": [0.081, 0.8, 7.7, 61], "900 K": [0.17, 0.75, 7.1, 59]}, "conductivity_over_relaxation_time_by_axis_1e18_per_ohm_m_s": {"best conducting": {"300 K": [0.21, 2.1, 21, 180], "600 K": [0.2, 2.0, 20, 170], "900 K": [0.41, 1.9, 19, 160]}, "second": {"300 K": [0.035, 0.34, 2.7, 7.7], "600 K": [0.024, 0.24, 2.0, 7.6], "900 K": [0.066, 0.18, 1.6, 7.5]}, "third": {"300 K": [0.021, 0.2, 1.6, 4.6], "600 K": [0.015, 0.15, 1.3, 4.6], "900 K": [0.031, 0.12, 1.0, 4.6]}}, "undoped_seebeck_coefficient_microvolt_per_K": {"600 K": -350, "900 K": -285}, "undoped_seebeck_coefficient_with_scattering_by_density_of_states_microvolt_per_K": {"600 K": -379, "900 K": -308}, "undoped_seebeck_coefficient_by_axis_microvolt_per_K": {"best conducting": {"600 K": -550, "900 K": -413}, "second": {"600 K": 273, "900 K": 205}, "third": {"600 K": -200, "900 K": -99}}, "undoped_conductivity_over_relaxation_time_1e18_per_ohm_m_s": {"600 K": 0.0069, "900 K": 0.14}, "undoped_conductivity_over_relaxation_time_by_axis_1e18_per_ohm_m_s": {"best conducting": {"600 K": 0.015, "900 K": 0.31}, "second": {"600 K": 0.0043, "900 K": 0.07}, "third": {"600 K": 0.0016, "900 K": 0.027}}, "undoped_carriers_of_each_sign_per_cm3": {"600 K": 6.1e+16, "900 K": 1.4e+18}, "fermi_level_above_the_conduction_band_bottom_eV": {"300 K": [-0.07, -0.01, 0.08, 0.31], "600 K": [-0.21, -0.09, 0.05, 0.32], "900 K": [-0.32, -0.19, 0.0, 0.32]}, "conductivity_mass_in_electron_masses": {"300 K": [0.31, 0.32, 0.34, 0.45], "600 K": [0.35, 0.35, 0.37, 0.46], "900 K": [0.38, 0.38, 0.4, 0.48]}, "seebeck_mass_in_electron_masses": {"300 K": [0.84, 0.86, 1.0, 0.75], "600 K": [1.0, 1.0, 1.1, 0.72], "900 K": [1.0, 1.0, 1.0, 0.69]}, "highest_power_factor_over_relaxation_time_1e10_W_per_m_K2_s": {"300 K": 14, "600 K": 36, "900 K": 51}, "doping_at_that_power_factor_per_cm3": {"300 K": 2e+20, "600 K": 2e+20, "900 K": 3e+20}, "seebeck_coefficient_at_that_power_factor_microvolt_per_K": {"300 K": -89, "600 K": -146, "900 K": -169}, "with_a_coefficient_of_at_least_100_microvolt_per_K": {"highest_power_factor_over_relaxation_time_1e10_W_per_m_K2_s": {"300 K": 14}, "doping_at_that_power_factor_per_cm3": {"300 K": 2e+20}, "seebeck_coefficient_at_that_power_factor_microvolt_per_K": {"300 K": -101}}, "gap_of_these_bands_eV": 0.74}, "structure": {"cell": {"a": 6.094, "b": 6.685, "c": 7.64, "alpha": 80.08, "beta": 79.14, "gamma": 77.26}, "sites": [["As", "2i", 0.0673, 0.2429, 0.2349], ["As", "2i", 0.3547, 0.7342, 0.1245], ["Te", "2i", 0.2194, 0.2193, 0.8892], ["Te", "2i", 0.399, 0.3708, 0.3314], ["S", "2i", 0.2, 0.9068, 0.361]], "relaxed_in": "r²SCAN+rVV10", "starting_structure": "a calculated one from the Alexandria database"}, "ground_state": {"method": "r²SCAN+rVV10", "program": "dft", "energy_above_hull_meV_per_atom": 59, "magnetic_order": "none"}, "notes_on_the_results": {"notes": ["The bands are r²SCAN's, corrected by a fit to HSE06's own levels at 40 k-points. Near the edges the fit misses a point that is left out of it by about 7 meV, on average.", "The bands have a gap of 0.74 eV, against a gap of 0.44 eV in r²SCAN with spin–orbit coupling. HSE06 was made self-consistent on a thin k-mesh, which can widen a narrow gap by about 0.05 eV.", "Within 0.3 eV of their bottom, the conduction bands have minima at a point near k = (0.45, 0.27, 0.35) (2 valleys). Here k is in the reciprocal axes of the conventional cell. Valleys with a barrier of under 15 meV between them count as one.", "The undoped crystal's own electrons and holes change the coefficient by 10 μV/K or more up to 10¹⁸ per cm³ at 900 K, and the second set's often at heavier doping and lower temperature too. Those values hang on the gap, and on giving electrons and holes the same relaxation time.", "The undoped values hang on the gap, and the coefficient above all on the assumption that electrons and holes have the same relaxation time. At 600 K they hold only for a perfect crystal, since a real one's defects can outnumber so few carriers. At 300 K the gap is too wide for the sums to give them.", "The values without an axis are for grains of all orientations side by side. In so low a symmetry the axes are the conductivity's principal ones, which are found anew at each doping and temperature. It can conduct under 5% as well along the second and along the third as it does at best, so the coefficient there is of little use, and a few carriers of the other sign can set it.", "The highest power factor is sought among the dopings of 10¹⁷ to 10²¹ per cm³ that give the coefficient the carriers' own sign, and leave the Fermi level within 0.5 eV of the gap. At 300 K its coefficient is under 100 μV/K in size, so the carriers' own conduction of heat would leave a poor thermoelectric.", "The remaining notes are on the crystal's structure and ground state.", "The crystal's relaxation moved far from the starting structure.", "Another structure of this formula, one built by analogy with a form of Bi₂Te₂S, in space group R-3m, whose strongest bonds, judged by their lengths, form layers, lies 28 meV per atom below the crystal.", "In r²SCAN+rVV10, a gap as narrow as this crystal's is often half the real one, or less."]}, "run_times": {"this_property": ["r²SCAN single point (10 atoms, 36 k-points): 9 s on 4 vCPUs (AMD EPYC).", "r²SCAN single point (10 atoms, 144 k-points): 13 s on 16 vCPUs (AMD EPYC).", "r²SCAN single point with band energies, 2 runs (10 atoms, 80 k-points): 10 s (bands at 52 k-points) and 11 s (bands at 240 k-points) on 16 vCPUs (AMD EPYC).", "r²SCAN single point with band energies (10 atoms, 80 k-points, bands at 15 k-points): 17 s on 4 vCPUs (AMD EPYC).", "r²SCAN+SOC single point with band energies, 9 runs (10 atoms, 72 k-points): from 22 s (bands at 4 k-points) to 53 s (bands at 90 k-points) on 16 vCPUs (AMD EPYC), summing to 5.8 min.", "Gaussian-process model of a hybrid's correction to the bands, 3 runs: 1 to 2 s each on 4 vCPUs (AMD EPYC), summing to 4 s.", "HSE06+SOC single point with band energies, 2 runs (10 atoms, 18 k-points, light settings): 96 s (bands at 12 k-points) and 2.6 min (bands at 18 k-points) on 16 vCPUs (AMD EPYC).", "BoltzTraP2, band interpolation and Boltzmann transport (10 atoms, 7 bands, 506 irreducible k-points): 5 s on 4 vCPUs (AMD EPYC).", "BoltzTraP2, band interpolation and search for valleys (10 atoms, 7 bands, 506 irreducible k-points): 4 s on 4 vCPUs (AMD EPYC).", "Together these used 2.9 vCPU-hours."]}}